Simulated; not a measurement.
{"formula": "Ba2NiZn", "space_group": "R3m", "property": "one free layer's structure and bands, and the energy to peel it off the crystal", "method": {"name": "r²SCAN+rVV10", "program": "dft", "known_error": "In our tests its exfoliation energies lay within the wide scatter of measurements for three crystals and 35% under the one measurement for a fourth, and of gapless layers only graphene has been compared, whose work function it put 0.3 eV too low."}, "notes": ["Those differ slightly, which adds to the error of any difference between the runs, and can by itself fail a check.", "The layer's values leave out spin–orbit coupling.", "The layer was relaxed with about 14 Å of vacuum between its images, keeping its symmetry, and wasn't tested for distortions or unstable vibrations. Its cell is converged to about 0.3% by its stress, with any steps made between relaxations in fixed cells.", "The space group and the ground state are the bulk crystal's, as are the sizes of the errors in the later notes, though their warnings about the method hold for the layer too."], "caution": "Some of these results are doubtful; see the notes after them.", "structure": {"free_layer": {"layer_group_in_its_standard_setting": "p-6m2", "cell": {"a": 4.375, "b": 4.375, "gamma": 120.0}, "columns": ["element", "x", "y", "height_Å"], "atoms": [["Ba", 0.0, 0.0, -2.085], ["Ba", 0.0, 0.0, 2.085], ["Ni", 0.3333, 0.6667, 0.0], ["Zn", 0.6667, 0.3333, 0.0]], "relaxed_in": "r²SCAN+rVV10"}, "bulk_crystal": {"cell": {"a": 4.362, "c": 25.2}, "sites": [["Ba", "3a", 0, 0, 0], ["Ba", "3a", 0, 0, 0.1686], ["Ni", "3a", 0, 0, 0.4172], ["Zn", "3a", 0, 0, 0.751]], "relaxed_in": "r²SCAN+rVV10", "starting_structure": "a calculated one from the Open Quantum Materials Database"}}, "values": {"exfoliation_energy_meV_per_Å2": 37.1, "exfoliation_energy_meV_per_atom": 153, "layer_band_gap_eV": 0.0, "layer_states_at_fermi_level_per_eV_per_atom": 0.97, "layer_work_function_eV": 2.74, "layer_magnetic_order": "none", "layer_thickness_between_outermost_nuclei_Å": 4.17, "layer_strain_when_freed_percent": 0.3, "layer_spacing_in_the_crystal_Å": 8.4, "shortest_contact_between_layers_Å": 4.85}, "ground_state": {"method": "r²SCAN+rVV10", "program": "dft", "energy_above_hull_meV_per_atom": 43, "magnetic_order": "none"}, "notes_on_the_results": {"notes": ["The shortest contact between the crystal's layers is Ba–Ba, which may be partly a chemical bond, unlike those in the van der Waals crystals of our tests.", "The remaining notes are on the crystal's structure and ground state.", "No moments are counted, by the atomic spheres and the net moment, but the run that gives the ground state's energy is spin-polarised, which the real crystal may not be. Its spin density's absolute value adds up to 0.07 μB per atom. Other results here may be for a state without spin."]}, "run_times": {"this_property": ["r²SCAN+rVV10 single point (4 atoms, 1,352 k-points): 58 s on 4 vCPUs (AMD EPYC).", "r²SCAN+rVV10 single point (4 atoms, 1,352 k-points): 30 s on 16 vCPUs (AMD EPYC).", "r²SCAN+rVV10 single point, 4 runs (4 atoms, 169 k-points, cell with vacuum): from 20 s to 2.2 min (spin-polarised) on 4 vCPUs (AMD EPYC), summing to 4.9 min.", "r²SCAN+rVV10 relaxation in a fixed cell, 3 runs (4 atoms, 169 k-points, cell with vacuum, 3 steps): 51 to 59 s each on 4 vCPUs (AMD EPYC), summing to 2.8 min.", "r²SCAN+rVV10 single point with band energies (4 atoms, 169 k-points, bands at 90 k-points, cell with vacuum): 47 s on 4 vCPUs (AMD EPYC).", "Together these used 46 vCPU-minutes."]}}